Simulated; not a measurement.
{"material": "amorphous SiO₂/largely crystalline HfO₂ with an oxide layer of 75% Ge and 25% Mg", "family": "dipole layers between amorphous silica and largely crystalline hafnia", "design": {"dopant": "Mg", "codopant": "Ge", "share": 75}, "added_cations_1e14_per_cm2": {"Ge": 5.44, "Mg": 1.81}, "method": "Learned potentials made this structure. NEP89 quenched the two films, and PET-MAD relaxed them, and then, with every mass set to 25 u, melted the middle of the stack at 5000 K, held it at 3200 K for 4.5 ps, cooled it to 1400 K in 9 ps and then to 100 K, and relaxed it. r²SCAN at 500 eV (PAW, Γ point, dipole correction) then relaxed it for up to 12 steps, towards 0.12 eV/Å. Atoms tagged 0 stayed where the potentials put them, and those tagged 2 moved as one body. The undoped stacks' and crystalline oxides' values were calculated beforehand in the DFT code, with the same PAW files. A threshold shift is the vacuum step of a blank, which is the same stack with a layer of HfO₂, less this stack's.", "check_against_measurements": "This method missed its check: for six elements, differences between mean shifts were 0.32 V off, where 0.25 was allowed and predicting no change gives 0.44. That supports a large change's direction, and not its size. The other quantities are unchecked. No measured shift was compared for Ge.", "limits": "There is no silicon channel, gate metal or fixed charge, and the layer was put at the interface by hand. The potentials have no explicit long-range electrostatics. PET-MAD's energies favour large dipoles more than r²SCAN's do, so it probably exaggerates differences between layers. The slab's free faces can set its gap. The melt's height is fixed by an assumed volume for each oxide, which the added thickness mostly repeats.", "note": "This is one small glass. Its step scatters from glass to glass by 0.6 to 1.2 V, depending on the layer, so only the mean of many is a prediction. A state's shares are as the DFT code divides it among the atoms, and another division would give other shares.", "zero_of_the_shifts": "The blank only adds HfO₂ to HfO₂, which should shift nothing, yet its vacuum step lies 0.26 ± 0.05 V from that of the stack with no layer, for an unknown cause. So the zero of these shifts is unsure by about that much, and those from the blank were mostly more negative than the measured ones. This layer's mean shift is negative from the blank and positive from the stack with no layer, so the calculation doesn't show which way it moves a threshold.", "threshold_shift_of_all_cells_V": {"mean": -0.193, "standard_error": 0.07, "cells": 127, "mean_from_the_stack_with_no_layer": 0.063}, "r2SCAN": {"vacuum_step_hafnia_less_silica_eV": -1.747, "slab_gap_eV": 3.286, "highest_filled_state_shares": {"O": 0.95, "Si": 0.04, "Hf": 0.0, "Ge": 0.0, "Mg": 0.01}, "lowest_empty_state_shares": {"O": 0.57, "Si": 0.02, "Hf": 0.1, "Ge": 0.31, "Mg": 0.01}, "threshold_shift_V": -0.256, "largest_force_left_eV_per_angstrom": 0.087, "dopants": {"Ge": {"effective_coordination_number": 4.37, "oxygen_bond_angstrom": 1.79, "share_of_its_oxygens_on_Si": 0.43, "share_of_its_oxygens_on_Hf": 0.57}, "Mg": {"effective_coordination_number": 3.83, "oxygen_bond_angstrom": 2.022, "share_of_its_oxygens_on_Si": 0.7, "share_of_its_oxygens_on_Hf": 0.2}}, "Si_O_Si_bridges": 41, "oxygens_on_one_Si": 14, "O_O_bonds": 0}, "structure_from_the_learned_potentials": {"cell_angstrom": [10.5, 10.5, 30.0], "elements": "O O Si O Si Si Si O O O O Si O O O O O O O Si O Si O Si O Si Si O O Si O Si O O O O O Si O O Si O Si Si O O Si O O O O Si Si O O O Si O Si O O O O O O O O Si O Si Si O Hf O O Hf O Hf O O Hf O Hf O O O O O Hf Hf O O Hf O O O O Hf O O Hf O O O O O O O Hf Hf O O O O Hf O Hf O Hf Hf O O Hf Hf Hf O O Hf O O Hf O Hf O O O O Hf O Hf O O O O O O O O Ge O O O O Ge Mg O Ge Ge O Ge Mg O O Ge O O", "tags": "0111000110110110100101010110110110111100010001011111101100011000100111012211111112222121122112112121121111221221212222211222112122222111221121211111111111111111111111", "positions_angstrom": [[1.367, 3.552, 9.454], [1.078, 4.712, 11.75], [6.717, 5.094, 9.982], [3.921, 0.84, 12.227], [2.68, 0.043, 7.659], [1.785, 3.06, 7.958], [7.221, 2.867, 6.343], [5.212, 7.033, 13.15], [8.961, 8.712, 11.271], [1.906, 1.447, 7.891], [6.392, 9.611, 11.892], [4.669, 6.86, 11.688], [5.672, 4.278, 9.046], [8.333, 7.188, 17.104], [1.994, 3.686, 15.3], [3.459, 10.0, 9.005], [2.002, 1.601, 17.283], [0.466, 3.497, 7.033], [2.461, 7.602, 8.985], [9.982, 4.541, 16.476], [6.526, 1.433, 5.942], [1.824, 6.07, 12.115], [8.234, 2.994, 7.695], [7.794, 9.794, 10.936], [9.153, 5.465, 6.965], [2.914, 4.497, 14.256], [7.918, 1.31, 12.891], [6.089, 9.77, 7.176], [8.293, 0.76, 11.412], [5.341, 0.191, 12.678], [8.081, 5.749, 9.284], [0.159, 8.789, 11.338], [9.745, 3.274, 10.914], [5.876, 3.805, 6.556], [0.078, 0.715, 15.411], [0.873, 7.301, 11.651], [5.864, 6.226, 10.76], [0.852, 3.361, 10.948], [10.291, 7.312, 8.278], [7.688, 7.738, 7.754], [4.943, 3.433, 7.867], [5.093, 9.754, 13.977], [8.811, 6.591, 8.086], [9.366, 3.856, 6.813], [3.839, 0.305, 6.512], [4.037, 8.305, 11.115], [5.399, 0.698, 6.908], [1.614, 2.128, 11.712], [8.215, 7.342, 14.302], [2.12, 5.82, 13.727], [8.061, 1.916, 15.781], [8.434, 5.775, 14.151], [8.603, 3.875, 11.889], [5.242, 8.067, 8.966], [7.252, 3.972, 11.025], [9.657, 5.125, 15.02], [3.756, 8.474, 9.537], [8.5, 3.417, 5.424], [6.584, 8.789, 8.343], [2.204, 1.194, 14.226], [7.05, 4.98, 14.644], [1.533, 9.385, 7.363], [3.312, 3.668, 7.656], [7.314, 9.8, 9.392], [6.299, 1.44, 13.017], [0.505, 9.265, 9.756], [5.182, 1.82, 8.098], [8.94, 0.616, 15.476], [8.526, 2.77, 13.095], [2.781, 1.878, 12.812], [1.046, 8.33, 8.542], [0.656, 9.72, 12.51], [8.382, 9.66, 23.042], [4.884, 0.595, 24.569], [6.452, 1.227, 17.887], [10.356, 8.516, 20.198], [1.428, 9.573, 20.939], [2.039, 7.7, 17.136], [6.543, 8.827, 18.54], [4.931, 9.378, 20.899], [0.306, 1.889, 18.59], [10.129, 5.528, 22.76], [1.377, 4.408, 23.046], [3.132, 0.272, 22.758], [3.13, 5.519, 22.751], [8.288, 8.928, 20.536], [10.132, 0.277, 22.75], [5.768, 3.233, 16.472], [4.812, 5.335, 19.055], [6.631, 6.995, 24.142], [1.379, 0.594, 24.57], [2.871, 6.128, 18.155], [4.521, 1.892, 17.777], [1.377, 3.036, 24.52], [8.747, 1.878, 18.3], [1.645, 1.722, 19.995], [4.876, 3.037, 24.524], [6.505, 2.676, 20.542], [3.129, 2.993, 22.564], [6.63, 3.718, 18.781], [6.372, 7.995, 20.49], [8.378, 5.847, 24.576], [2.954, 8.652, 15.529], [0.421, 5.622, 17.241], [1.53, 7.211, 20.253], [9.737, 6.419, 19.793], [10.13, 8.25, 22.563], [6.63, 8.248, 22.559], [8.477, 4.974, 19.269], [10.131, 6.998, 24.148], [4.88, 5.846, 24.565], [6.824, 6.278, 19.446], [10.132, 3.001, 22.562], [9.997, 10.443, 19.191], [3.131, 6.992, 24.139], [3.13, 8.245, 22.555], [10.132, 1.744, 24.144], [6.632, 0.276, 22.752], [6.631, 1.742, 24.148], [3.095, 2.872, 20.488], [8.43, 0.19, 13.987], [8.382, 0.594, 24.57], [1.38, 9.659, 23.041], [3.131, 1.742, 24.148], [1.098, 5.493, 19.274], [4.517, 6.957, 20.183], [8.38, 8.289, 24.516], [3.1, 8.524, 20.342], [4.88, 8.287, 24.513], [8.382, 3.036, 24.518], [4.88, 4.404, 23.045], [6.631, 5.523, 22.754], [8.381, 4.411, 23.048], [2.953, 8.879, 18.372], [10.326, 3.831, 19.144], [8.079, 4.052, 20.923], [1.383, 8.288, 24.514], [4.882, 9.658, 23.042], [4.91, 4.201, 20.846], [7.981, 0.049, 18.962], [1.383, 5.846, 24.572], [4.696, 1.675, 19.815], [6.626, 2.997, 22.567], [8.456, 4.339, 17.204], [0.219, 8.239, 18.072], [3.313, 5.965, 11.478], [8.779, 5.307, 12.628], [4.167, 5.099, 15.086], [9.616, 8.316, 16.645], [4.315, 0.458, 16.438], [8.674, 9.87, 16.577], [1.866, 4.448, 20.78], [5.897, 8.426, 15.89], [6.639, 7.609, 17.263], [1.17, 9.732, 14.329], [0.458, 8.242, 15.569], [7.457, 2.679, 17.289], [4.47, 9.492, 15.603], [3.668, 3.653, 18.557], [5.731, 4.831, 15.703], [6.561, 8.185, 13.775], [5.728, 6.022, 17.128], [3.401, 3.35, 13.183], [1.378, 2.071, 15.687], [7.498, 1.02, 20.524], [0.012, 2.988, 16.572]]}, "structure_after_r2SCAN": {"cell_angstrom": [10.5, 10.5, 30.0], "elements": "O O Si O Si Si Si O O O O Si O O O O O O O Si O Si O Si O Si Si O O Si O Si O O O O O Si O O Si O Si Si O O Si O O O O Si Si O O O Si O Si O O O O O O O O Si O Si Si O Hf O O Hf O Hf O O Hf O Hf O O O O O Hf Hf O O Hf O O O O Hf O O Hf O O O O O O O Hf Hf O O O O Hf O Hf O Hf Hf O O Hf Hf Hf O O Hf O O Hf O Hf O O O O Hf O Hf O O O O O O O O Ge O O O O Ge Mg O Ge Ge O Ge Mg O O Ge O O", "tags": "0111000110110110100101010110110110111100010001011111101100011000100111012211111112222121122112112121121111221221212222211222112122222111221121211111111111111111111111", "positions_angstrom": [[1.367, 3.552, 9.454], [1.079, 4.794, 11.716], [6.708, 5.11, 9.978], [3.906, 0.941, 12.193], [2.68, 0.043, 7.659], [1.785, 3.06, 7.958], [7.221, 2.867, 6.343], [5.212, 7.079, 13.146], [8.956, 8.761, 11.276], [1.906, 1.447, 7.891], [6.377, 9.684, 11.876], [4.68, 6.892, 11.682], [5.672, 4.278, 9.046], [8.31, 7.37, 17.07], [1.916, 3.82, 15.215], [3.459, 10.0, 9.005], [1.977, 1.764, 17.253], [0.466, 3.497, 7.033], [2.461, 7.602, 8.985], [9.948, 4.704, 16.447], [6.526, 1.433, 5.942], [1.834, 6.145, 12.08], [8.234, 2.994, 7.695], [7.79, 9.836, 10.934], [9.153, 5.465, 6.965], [2.908, 4.6, 14.218], [7.906, 1.386, 12.859], [6.089, 9.77, 7.176], [8.29, 0.808, 11.392], [5.324, 0.283, 12.634], [8.081, 5.749, 9.284], [0.15, 8.841, 11.333], [9.738, 3.351, 10.914], [5.876, 3.805, 6.556], [0.04, 0.888, 15.369], [0.882, 7.37, 11.629], [5.87, 6.256, 10.75], [0.843, 3.427, 10.949], [10.291, 7.312, 8.278], [7.688, 7.738, 7.754], [4.943, 3.433, 7.867], [5.059, 9.858, 13.936], [8.811, 6.591, 8.086], [9.366, 3.856, 6.813], [3.839, 0.305, 6.512], [4.046, 8.342, 11.115], [5.399, 0.698, 6.908], [1.593, 2.216, 11.744], [8.189, 7.47, 14.243], [2.137, 5.932, 13.684], [8.029, 2.075, 15.768], [8.416, 5.906, 14.108], [8.594, 3.948, 11.886], [5.242, 8.067, 8.966], [7.233, 4.0, 11.037], [9.641, 5.271, 14.982], [3.756, 8.474, 9.537], [8.5, 3.417, 5.424], [6.584, 8.789, 8.343], [2.211, 1.299, 14.228], [7.036, 5.114, 14.619], [1.533, 9.385, 7.363], [3.312, 3.668, 7.656], [7.314, 9.8, 9.392], [6.289, 1.527, 12.964], [0.505, 9.265, 9.756], [5.182, 1.82, 8.098], [8.903, 0.776, 15.462], [8.53, 2.838, 13.084], [2.783, 1.973, 12.813], [1.046, 8.33, 8.542], [0.636, 9.805, 12.481], [8.321, 9.836, 23.02], [4.823, 0.771, 24.547], [6.422, 1.414, 17.893], [10.303, 8.704, 20.186], [1.379, 9.757, 20.916], [2.021, 7.899, 17.12], [6.505, 9.01, 18.522], [4.879, 9.56, 20.878], [0.27, 2.07, 18.569], [10.068, 5.704, 22.738], [1.316, 4.584, 23.024], [3.071, 0.448, 22.736], [3.069, 5.695, 22.729], [8.23, 9.122, 20.534], [10.071, 0.453, 22.728], [5.754, 3.41, 16.46], [4.763, 5.527, 19.026], [6.571, 7.171, 24.12], [1.319, 0.77, 24.548], [2.84, 6.32, 18.146], [4.486, 2.064, 17.764], [1.316, 3.212, 24.498], [8.712, 2.067, 18.291], [1.61, 1.924, 19.965], [4.816, 3.213, 24.502], [6.464, 2.876, 20.519], [3.068, 3.169, 22.542], [6.608, 3.909, 18.762], [6.319, 8.174, 20.472], [8.318, 6.023, 24.554], [2.953, 8.813, 15.528], [0.371, 5.791, 17.221], [1.476, 7.401, 20.237], [9.678, 6.606, 19.776], [10.069, 8.426, 22.541], [6.57, 8.425, 22.537], [8.442, 5.152, 19.24], [10.07, 7.174, 24.126], [4.82, 6.022, 24.543], [6.781, 6.472, 19.408], [10.071, 3.177, 22.54], [9.952, 10.629, 19.176], [3.071, 7.168, 24.117], [3.07, 8.421, 22.533], [10.071, 1.92, 24.122], [6.572, 0.452, 22.73], [6.571, 1.918, 24.126], [3.054, 3.067, 20.468], [8.391, 0.298, 13.992], [8.321, 0.77, 24.548], [1.32, 9.835, 23.019], [3.07, 1.918, 24.126], [1.045, 5.69, 19.251], [4.471, 7.141, 20.167], [8.319, 8.465, 24.494], [3.05, 8.706, 20.329], [4.819, 8.463, 24.491], [8.322, 3.212, 24.496], [4.819, 4.58, 23.023], [6.571, 5.7, 22.732], [8.32, 4.587, 23.026], [2.927, 9.074, 18.359], [10.287, 4.018, 19.128], [8.032, 4.251, 20.904], [1.322, 8.464, 24.492], [4.821, 9.834, 23.02], [4.86, 4.391, 20.828], [7.933, 0.249, 18.959], [1.322, 6.022, 24.55], [4.647, 1.864, 19.798], [6.565, 3.173, 22.545], [8.425, 4.512, 17.171], [0.191, 8.418, 18.063], [3.324, 6.006, 11.445], [8.758, 5.391, 12.599], [4.131, 5.189, 15.096], [9.597, 8.502, 16.638], [4.334, 0.642, 16.391], [8.657, 10.052, 16.582], [1.828, 4.642, 20.745], [5.894, 8.598, 15.867], [6.621, 7.784, 17.253], [1.148, 9.876, 14.293], [0.433, 8.434, 15.556], [7.429, 2.861, 17.264], [4.465, 9.66, 15.578], [3.642, 3.836, 18.528], [5.716, 5.002, 15.682], [6.516, 8.296, 13.752], [5.696, 6.205, 17.094], [3.421, 3.442, 13.172], [1.339, 2.214, 15.656], [7.458, 1.224, 20.52], [-0.014, 3.154, 16.562]]}, "run_times": ["melt and quench of 2 cells with the learned potential PET-MAD, 64 runs (166 atoms): 1,960 to 6,501 s each on 4 vCPUs (AMD EPYC, Intel Xeon).", "r²SCAN relaxation, 128 runs (166 atoms): 92 to 930 s each on 16 vCPUs (AMD EPYC, Intel Xeon).", "HSE06 single point, 4 runs (166 atoms): 463 to 975 s each on 16 vCPUs (AMD EPYC, Intel Xeon)."]}